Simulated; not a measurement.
{"formula": "Fe2GeS4", "space_group": "Pnma", "property": "lattice thermal conductivity", "of": {"temperature_K": 300}, "method": {"name": "the phonons' Boltzmann equation with three-phonon, four-phonon and isotope scattering but none by spins, and wave-like tunnelling between branches, on forces from r²SCAN", "program": "The DFT code, phono3py 4.13 and FourPhonon 1.3, with our own scripts for the force constants", "known_error": "In our test of r²SCAN near 300 K on 44 crystals that are bonded in three dimensions, it lay typically 13% above single crystals' measured values and 50% above polycrystals', and one in ten was off by a factor of 2. None of those was a metal or a magnet, or held hydrogen."}, "notes": ["The conductivity is a mean over directions, for the perfect lattice as it is at 0 K, whether or not that survives to this temperature.", "The force constants were fitted to the forces in 50 randomly displaced supercells, with Born charges found by perturbation theory with PBEsol+U, on the crystal as relaxed in that, with a U of 3.5 eV on Fe.", "The forces are those of the antiferromagnetic state that was calculated, at 0 K. Heat that the spins carry is left out, and so is their scattering of phonons. That scattering would lower the lattice's part, above all where the spins are disordered. In our test at 300 K, MnF₂, MnO and MnTe, and NiO and Fe₂O₃ with a U, came out at 0.7 to 1.4 times their measured conductivities, but Cr₂O₃ at 3.4 times.", "The strongest bonds set the cubic forces' share, which says little of a loosely held atom.", "The carriers' medians are weighted by the heat that each mode carries, and that of the free path needn't be the product of the other two. These medians follow whichever modes still carry the heat, so more scattering can raise them.", "Branches are counted from the lowest at each wavevector.", "The phonons' mesh has 189 wavevectors, and a listed mode's share of the heat is that of all its equivalent wavevectors together. The modes nearest Γ also stand for the longer waves that the mesh misses, so their shares, and those of the lowest frequencies, depend on the mesh.", "Tunnelling between branches is in the conductivity, and is left out of the shares of the heat and of the medians.", "An element's sites are numbered in the order in which the structure lists them.", "The heat capacity and the diffusivity too are the vibrations' alone.", "Wavevectors q are in the reciprocal axes of the conventional cell.", "The remaining notes are on the crystal's structure and ground state.", "A real form can lie above another if it is made at high pressure or temperature. DFT can also misrank two forms, as r²SCAN puts rutile above anatase, and hcp Co above bcc.", "r²SCAN's large moments can open a gap in a chalcogenide or pnictide of Fe, Co or Ni that is really a metal, as FeSe is, though a real gap may also be over twice as wide.", "r²SCAN can choose the wrong magnetic order, or give one to a crystal that really has none."], "caution": "The crystal's structure or ground state is in some doubt; see the notes after the results.", "values": {"conductivity_W_per_m_K": 2.3, "conductivity_by_axis_W_per_m_K": {"a": 1.7, "b": 2.4, "c": 3.0}, "isotopically_pure_conductivity_W_per_m_K": 2.4, "conductivity_in_100_nm_grains_W_per_m_K": 1.8, "conductivity_by_axis_within_one_100_nm_grain_W_per_m_K": {"a": 1.3, "b": 1.8, "c": 2.2}, "frequency_below_which_heat_is_carried_in_100_nm_grains_cm-1": {"50%": 57, "90%": 133}, "percent_of_heat_by_the_lowest_three_branches_in_100_nm_grains": 55, "lattice_thermal_diffusivity_mm2_per_s": 1.2, "isochoric_heat_capacity_MJ_per_m3_K": 2.01, "heat_carriers": {"median_free_path_nm": 23, "median_speed_km_per_s": 2.7, "median_lifetime_ps": 7.0, "percent_of_heat_capacity_that_carries_half_the_heat": 0.68}, "frequency_below_which_heat_is_carried_cm-1": {"50%": 48, "90%": 113}, "percent_of_heat_by_frequency_cm-1": {"0 to 40": 38, "40 to 60": 24, "60 to 80": 18, "80 to 100": 7, "100 to 120": 4, "120 to 140": 2, "140 to 160": 2, "over 160": 5}, "percent_of_heat_by_branch": {"1": 17, "2": 30, "3": 16, "4": 7, "5": 9, "6": 2, "7 to 84": 19}, "modes_that_carry_the_most_heat": [{"branch": 2, "at": "q = (0, 1/7, 1/9)", "equivalent_wavevectors": 4, "frequency_cm-1": 30, "speed_km_per_s": 3.2, "lifetime_ps": 51, "percent_of_heat": 5.9}, {"branch": 3, "at": "q = (0, 1/7, 0)", "equivalent_wavevectors": 2, "frequency_cm-1": 34, "speed_km_per_s": 5.1, "lifetime_ps": 28, "percent_of_heat": 4.7}, {"branch": 3, "at": "q = (0, 0, 1/9)", "equivalent_wavevectors": 2, "frequency_cm-1": 38, "speed_km_per_s": 6.1, "lifetime_ps": 21, "percent_of_heat": 4.5}, {"branch": 2, "at": "q = (1/3, 0, 1/9)", "equivalent_wavevectors": 4, "frequency_cm-1": 34, "speed_km_per_s": 3.0, "lifetime_ps": 32, "percent_of_heat": 4.4}, {"branch": 3, "at": "q = (0, 1/7, 1/9)", "equivalent_wavevectors": 4, "frequency_cm-1": 48, "speed_km_per_s": 5.2, "lifetime_ps": 9.0, "percent_of_heat": 2.8}, {"branch": 2, "at": "q = (1/3, 1/7, 1/9)", "equivalent_wavevectors": 8, "frequency_cm-1": 38, "speed_km_per_s": 2.9, "lifetime_ps": 12, "percent_of_heat": 2.4}, {"branch": 1, "at": "q = (1/3, 1/7, 1/9)", "equivalent_wavevectors": 8, "frequency_cm-1": 35, "speed_km_per_s": 2.7, "lifetime_ps": 13, "percent_of_heat": 2.4}, {"branch": 5, "at": "q = (1/3, 1/7, 1/9)", "equivalent_wavevectors": 8, "frequency_cm-1": 64, "speed_km_per_s": 4.5, "lifetime_ps": 4.6, "percent_of_heat": 2.3}], "heat_capacity_weighted_anharmonic_linewidth_percent_of_frequency": 2.8, "cubic_forces_at_classical_thermal_displacements_percent_of_harmonic": 19, "four_phonon_percent_of_heat_carrying_phonons_scattering": 7, "tunnelling_percent_of_conductivity": 12}, "structure": {"cell": {"a": 12.36, "b": 7.164, "c": 5.915}, "sites": [["Fe", "4a", 0, 0, 0], ["Fe", "4c", 0.2274, 0.25, 0.4912], ["Ge", "4c", 0.4119, 0.25, 0.9199], ["S", "4c", 0.0756, 0.25, 0.7444], ["S", "4c", 0.4072, 0.25, 0.2948], ["S", "8d", 0.1664, 0.5061, 0.2498]], "relaxed_in": "r²SCAN", "starting_structure": "a measured one from the Crystallography Open Database"}, "ground_state": {"method": "r²SCAN", "program": "dft", "energy_above_hull_meV_per_atom": 42, "magnetic_order": "antiferromagnetic"}, "notes_on_the_results": {"notes": ["The conductivity would be 7% higher without four-phonon scattering, and unchanged in the relaxation-time approximation.", "Our own correction for the longest sound waves, which phono3py's mesh samples poorly, gives 14% of the conductivity.", "The grains' walls are taken to scatter every phonon. The conductivity in grains includes 0.29 W/(m K) of tunnelling, which was calculated again with the walls' scattering added to the modes' widths. The values by axis within one grain include tunnelling.", "Tunnelling isn't calculated again for the mean values without four-phonon scattering and with one isotope of each element, but is held at 0.29 W/(m K).", "By the fitted force constants, the lowest optical mode at Γ is 54 cm⁻¹, moving the atoms mostly along b, with 39% of its kinetic energy on Fe (25% on Fe1 and 13% on Fe2), 34% on S (17% on S3) and 28% on Ge; and the lowest mode of the waves that double the cell, at q = (1/2, 0, 0), is 34 cm⁻¹, moving the atoms mostly along b, with 39% of its kinetic energy on S (20% on S3), 37% on Fe (19% on Fe2 and 18% on Fe1) and 24% on Ge. Under 40 cm⁻¹ the fit can be off by tens of cm⁻¹, and can hide a weak instability. A mode can be low because its atoms are heavy, so these shares needn't show which atom is held most loosely.", "A separate calculation of its harmonic spectrum, by frozen waves, found no imaginary mode at its own wavevectors.", "The remaining notes are on the crystal's structure and ground state.", "The crystal lies 42 meV per atom above another structure of this formula, one from our own calculations in space group P-42m."]}, "run_times": {"this_property": ["Drawing of randomly displaced supercells: 2 s on 4 vCPUs (AMD EPYC).", "r²SCAN single point, 54 runs (spin-polarised): from 3.4 min (84 atoms, 12 k-points) to 35 min (140 atoms, 16 k-points) on 16 vCPUs (AMD EPYC), summing to 11 h.", "PBEsol+U single point, 2 runs (28 atoms, 16 k-points, spin-polarised): 38 to 43 s each on 4 vCPUs (AMD EPYC).", "PBEsol+U single point (28 atoms, 80 k-points, spin-polarised): 54 s on 16 vCPUs (AMD EPYC).", "PBEsol+U search for the lowest filling of the orbitals (28 atoms, 6 k-points, spin-polarised, light settings): 85 s on 4 vCPUs (AMD EPYC).", "PBEsol+U relaxation (28 atoms, 16 k-points, spin-polarised, 5 steps): 23 s on 16 vCPUs (AMD EPYC).", "PBEsol+U single point with band energies, 2 runs (28 atoms, 80 k-points, spin-polarised): 30 s (bands at 26 k-points) and 61 s (bands at 80 k-points) on 16 vCPUs (AMD EPYC).", "PBEsol+U DFPT permittivity and Born charges with their ground state (28 atoms, 48 k-points, 320-point k-mesh for the field's response in a reduced basis, spin-polarised): 14 min on 32 vCPUs (AMD EPYC).", "phono3py and FourPhonon, phonon Boltzmann transport with three-phonon scattering and randomly sampled four-phonon processes, after a fit of force constants to given forces (28 atoms, 189 three-phonon q-points): 5.5 min on 16 vCPUs (AMD EPYC).", "Together these used 181 vCPU-hours."]}}